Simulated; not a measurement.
{"formula": "In3AsSe3", "space_group": "Cm", "property": "Pockels effect", "method": {"name": "r²SCAN perturbation theory for χ⁽²⁾, the Raman tensors and the Born charges, and r²SCAN+rVV10 finite displacements for the vibrations at Γ, in a clamped cell at 0 K and at low optical frequency", "program": "The DFT code, with our own scripts for combining those by Veithen, Gonze and Ghosez's formula", "known_error": "The error of these figures isn't known, since our tests against measurement counted no such run."}, "caution": "Some of these results are doubtful; see the notes after them.", "values": {"largest_r_pm_per_V": null, "largest_n3r_pm_per_V": null, "largest_n3r_over_the_permittivity_along_the_field_pm_per_V": null}, "structure": {"cell": {"a": 13.842, "b": 4.151, "c": 7.222, "beta": 100.05}, "sites": [["In", "2a", 0, 0, 0], ["In", "2a", 0.2285, 0, 0.7639], ["In", "2a", 0.488, 0, 0.4961], ["As", "2a", 0.4215, 0, 0.8107], ["Se", "2a", 0.1847, 0, 0.0887], ["Se", "2a", 0.6791, 0, 0.5337], ["Se", "2a", 0.9121, 0, 0.2988]], "relaxed_in": "r²SCAN+rVV10", "starting_structure": "a calculated one from the Materials Project"}, "ground_state": {"method": "r²SCAN+rVV10", "program": "dft", "energy_above_hull_meV_per_atom": 18, "magnetic_order": "none"}, "notes_on_the_results": {"notes": ["This run failed a check, so its figures are only in these notes, as calculated, and aren't given as values. In r²SCAN+rVV10 the least direct gap is only 0.47 eV, under our limit of 0.7 eV, below which a response of third order depends strongly on the gap, and may not be converged.", "The electrons' response keeps r²SCAN's own gap, which is about 0.5 eV on its k-mesh, though a mesh can miss the band edges. The cell is clamped, as above its acoustic resonances, so the part that a piezoelectric strain adds is left out.", "r in pm/V, with its electrons' and its ions' parts in brackets, and x along a, y along b and z normal to both: r₄₂ = +10.1 (+6.13, +3.99), r₂₃ = +6.74 (+5.63, +1.10), r₅₃ = +3.19 (+2.82, +0.37), r₃₁ = +2.73 (+2.82, −0.09), r₁₁ = −2.53 (−2.83, +0.31), r₂₁ = +1.57 (+1.18, +0.39), and the other independent entries are smaller.", "The largest coefficient for any polarisation of the light and direction of the field is 11.0 pm/V, for light polarised at θ = 48° from z and φ = 84° from x, and a field at θ = 68° from z and φ = 79° from x. The clamped permittivity along that field is 17.0.", "Of that coefficient, taken as positive, the electrons give +7.25 pm/V and the ions +3.78. The ions' largest part comes from the vibration at 24 cm⁻¹ (+4.12 pm/V, with its kinetic energy 69% on Se and 22% on In). An error of 0.06 eV/Å² in the force constants could change the largest r by up to about 1.43 pm/V.", "The electrons' refractive index n at low frequency is 2.777 for light polarised at θ = 38° from z and φ = 0° from x; 2.789 at θ = 52° from z and φ = 180° from x; 2.900 along b (x lies along a, and z is normal to a and b). A field E changes the refractive index n by −n³rE/2.", "The product n³r reaches 255 pm/V, for about the same light and field as r.", "The ratio of n³r to the clamped permittivity along the field reaches 17.4 pm/V, for light polarised at θ = 60° from z and φ = 82° from x, and a field at θ = 34° from z and φ = 61° from x. There n is 2.867, the clamped permittivity is 12.5, and r is 9.22 pm/V, of which the electrons give +6.82 pm/V and the ions +2.40. The ions' largest parts come from the vibrations at 24 cm⁻¹ (+1.91 pm/V, with its kinetic energy 69% on Se and 22% on In) and 86 cm⁻¹ (−0.54 pm/V, with 50% on In and 41% on Se).", "The remaining notes are on the crystal's structure and ground state.", "In r²SCAN+rVV10, a gap as narrow as this crystal's is often half the real one, or less."]}, "run_times": {"this_property": ["r²SCAN DFPT Raman tensors and χ⁽²⁾ with their ground state (7 atoms, 48 k-points, 288-point k-mesh for the density and further k-points of its own for the field's response): 19 min on 16 vCPUs (AMD EPYC).", "r²SCAN+rVV10 finite-difference Γ-point phonons with their ground state, 2 runs (7 atoms): 2.6 min (200 k-points) and 7.8 min (768 k-points) on 16 vCPUs (AMD EPYC).", "r²SCAN DFPT permittivity and Born charges with their ground state (7 atoms, 200 k-points, further k-points of its own for the field's response): 80 s on 16 vCPUs (AMD EPYC).", "Together these used 8.1 vCPU-hours."]}}